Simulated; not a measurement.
{"formula": "SrCaSeS", "space_group": "R3m", "property": "spin–orbit splittings at the band edges", "method": {"name": "r²SCAN with spin–orbit coupling", "program": "dft", "known_error": "In our tests on 11 semiconductors with no atom heavier than tellurium, r²SCAN's split-off energies were typically 5% under the measured ones (in Carrier and Wei, arXiv:cond-mat/0403409), while its gaps are usually too narrow, and its spin splittings have had only one test against measurement (Sakano et al., arXiv:1205.3005)."}, "notes": ["The bands, and so the gap, were made self-consistent with spin–orbit coupling, with no atom moved.", "Coordinates of k are in the reciprocal axes of the conventional cell.", "The remaining notes are on the crystal's structure and ground state.", "The gap in r²SCAN+rVV10 is typically 20 to 30% too narrow, by our tests."], "structure": {"cell": {"a": 4.212, "c": 20.676}, "sites": [["Sr", "3a", 0, 0, 0], ["Ca", "3a", 0, 0, 0.4944], ["Se", "3a", 0, 0, 0.2425], ["S", "3a", 0, 0, 0.7513]], "relaxed_in": "r²SCAN+rVV10", "starting_structure": "a calculated one from the Alexandria database"}, "values": {"r²SCAN_gap_without_the_coupling_eV": 2.6, "r²SCAN_gap_with_the_coupling_eV": 2.5, "valence_top_at": "Γ", "conduction_bottom_at": "zone-boundary point k = (0, 0.5, 1)", "valence_split_off_energy_eV": 0.28, "valence_spin_splitting_meV": 0, "valence_spin_splitting_coefficient_α_eV_Å": "under 0.05", "conduction_spin_splitting_meV": 0, "conduction_spin_splitting_coefficient_α_eV_Å": "under 0.05"}, "ground_state": {"method": "r²SCAN+rVV10", "program": "dft", "energy_above_hull_meV_per_atom": 30, "magnetic_order": "none"}, "notes_on_the_results": {"notes": ["Without the coupling, the valence edge at Γ has three levels within 74 meV. With it, the second pair of levels there lies 61 meV lower than the first, and the third 322 meV lower. That fits one threefold level which the crystal field has split, with a split-off energy of 285 meV, though the levels' orbitals weren't examined.", "Without the coupling, the conduction edge isn't a threefold level that lies clear of the other bands, so it gets no split-off energy.", "Spins at the valence edge: the band's two branches lie within 1 meV of each other. Near Γ they have no splitting that is linear in k, or one with a coefficient under 0.05 eV Å.", "Spins at the conduction edge: the band's two branches lie within 1 meV of each other. Near the zone-boundary point k = (0, 0.5, 1) they have no splitting that is linear in k, or one with a coefficient under 0.05 eV Å."]}, "run_times": {"this_property": ["r²SCAN single point, 2 runs (4 atoms): 7 s (108 k-points) and 10 s (392 k-points) on 4 vCPUs (AMD EPYC).", "r²SCAN single point with band energies, 2 runs (4 atoms, 108 k-points): 8 s (bands at 8 k-points) and 13 s (bands at 68 k-points) on 4 vCPUs (AMD EPYC).", "r²SCAN+SOC single point with band energies (4 atoms, 108 k-points, with a search for the band edges over many further k-points): 14 s on 16 vCPUs (AMD EPYC).", "Together these used 6.3 vCPU-minutes."]}}